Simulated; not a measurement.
{"formula": "CePO4", "space_group": "P2_1/c", "property": "orbital make-up of the electronic states", "method": {"name": "r²SCAN+U (U = 1 eV on Ce), with Löwdin's projections of the states", "program": "dft", "known_error": "We haven't tested it with a U on an f shell, and without a U another choice of orbitals often changes a share by 10 to 60% of itself, and typically moves a centre by 0.1 eV, or by 0.3 for an early metal's d and 0.7 for a metal's p."}, "notes": ["The DFT code projects the states on free atoms' orbitals, made orthogonal by Löwdin's method, and our own script averages over energy, so counts and shares are approximate.", "A shell's centre is the mean energy of the middle 80% of its filled states, over all its element's atoms, and its marks are the means around their 10% and 90% points. Its count includes its share of the bonds, so a formally empty shell has one too.", "What a shell has below the lowest energy that is counted, as in the 2s bands of N, O and F, is left out, so its count can be short.", "Energies are from the valence-band top, and states are counted down to −12 eV. A shell may have gaps between its marks, so its centre is a mean and needn't be a level. Weight in a distant band can pull a mark far out, and the centre too.", "The U lowers the filled states of the shell that it acts on and raises the empty ones, so these figures depend on its size.", "The shares of the highest filled and the lowest empty state are means over any states that are degenerate with them. Those within 0.3 eV can differ, since a flatter band nearby can outweigh that state.", "The rest of the states lies in shells that aren't named, such as most elements' outer s, or in no orbital, as between the atoms. Most metals' empty p shells aren't projected on, so their neighbours' counts and shares take in part of that weight.", "The d shell of Ce is wide enough to take in part of the neighbours' states, so its weight in the filled states can be too high.", "These states are calculated without spin–orbit coupling, which would split Ce 4f.", "The remaining notes are on the crystal's structure and ground state.", "In our tests on UO₂, CeO₂ and CeF₃, the gap in r²SCAN+U was about 1 to 3 eV too narrow (against the measured gaps in Chen and Kaltsoyannis, J. Phys. Chem. C 126, 11426, 2022; Lukens et al., Chemical Science, 2023; and Itoh et al., Journal of Luminescence, 2009).", "r²SCAN+U can choose the wrong magnetic order, or give one to a crystal that really has none."], "caution": "The crystal's structure or ground state is in some doubt; see the notes after the results.", "values": {"filled_shells": {"Ce 5d": {"electrons_per_atom": 1.1, "centre_eV": -5.61, "lower_mark_eV": -8.3, "upper_mark_eV": -3.3}, "Ce 4f": {"electrons_per_atom": 1.2, "centre_eV": -0.23, "lower_mark_eV": -3.4, "upper_mark_eV": 0.0}, "P 3p": {"electrons_per_atom": 1.0, "centre_eV": -7.26, "lower_mark_eV": -7.8, "upper_mark_eV": -5.7}, "O 2p": {"electrons_per_atom": 4.9, "centre_eV": -4.9, "lower_mark_eV": -7.9, "upper_mark_eV": -2.9}}, "shares_within_0.3_eV_of_the_valence_band_top_percent": {"Ce 4f": 99, "O 2p": 1}, "shares_within_0.3_eV_of_the_conduction_band_bottom_percent": {"Ce 4f": 97, "O 2p": 1, "Ce 5d": 1}, "shares_of_the_highest_filled_state_percent": {"Ce 4f": 98, "O 2p": 1}, "shares_of_the_lowest_empty_state_percent": {"Ce 4f": 99, "the rest": 1}, "other_spins_edge_below_the_valence_band_top_eV": 2.43, "other_spins_edge_above_the_conduction_band_bottom_eV": 0.87, "top_and_bottom_have_opposite_spins": false}, "structure": {"cell": {"a": 6.479, "b": 7.048, "c": 8.224, "beta": 126.28}, "sites": [["Ce", "4e", 0.1841, 0.1593, 0.2846], ["P", "4e", 0.3069, 0.6632, 0.1946], ["O", "4e", 0.1158, 0.6689, 0.6173], ["O", "4e", 0.1926, 0.5067, 0.2495], ["O", "4e", 0.3318, 0.6059, 0.0261], ["O", "4e", 0.4186, 0.2141, 0.1284]], "relaxed_in": "r²SCAN+U (U = 1 eV on Ce)", "starting_structure": "a calculated one from the Materials Project"}, "ground_state": {"method": "r²SCAN+U", "program": "dft", "energy_above_hull_meV_per_atom": 0, "magnetic_order": "ferromagnetic", "kind_of_order_is_decided_in_this_method": false}, "notes_on_the_results": {"notes": ["The remaining notes are on the crystal's structure and ground state.", "The crystal's relaxation moved far from the starting structure.", "One compound that might be among its lowest competing phases, Ce₁₆O₂₇ (from the Materials Project, space group P1, with 86 atoms in its primitive cell), went uncalculated, so the energy above the hull may be too low.", "The magnetic order is undecided, since the lowest states are too close to rank with confidence.", "The gap depends on the order: in r²SCAN+U and on the same k-points, another state, with opposed spins and no net moment, has a gap that is 0.07 eV wider.", "The electrons with a U may settle in several states, and this is the lowest that a search found in this cell."]}, "run_times": {"this_property": ["r²SCAN+U single point with density of states (24 atoms, 4×4×4 k-mesh, 648-point k-mesh for the density of states, spin-polarised): 2.0 min on 16 vCPUs (AMD EPYC)."]}}